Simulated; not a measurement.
{"formula": "Sc3FeAl3Ge2", "space_group": "P-62m", "property": "relaxed structure and formation energy", "method": {"name": "r²SCAN", "program": "dft", "known_error": "On magnetic metals in our tests, it missed measured formation enthalpies by 0.08 eV per atom and volumes by 2% on average. Its competing phases and elements may have used one too. Put on one zero, their energies agreed within 0.13 meV per atom in nine of ten, but about one magnetic run in fifty ended in another state."}, "notes": ["A learned potential took the relaxation's first steps, and DFT finished it. No distortion of lower symmetry was looked for, except any that an order of spins or orbitals brings, so the crystal may be unstable against one.", "The hull is built from a list of measured and predicted phases of these elements, in the same method. Most of those were relaxed by a learned potential and then loosely by DFT, which in a few left the potential's cell as it was.", "In our tests the cohesive energies of 22 transition metals missed by 0.4 eV per atom on average, and a compound carries its elements' errors in proportion.", "Our list of phases has no other structure of this formula, so none was compared.", "r²SCAN puts the magnetic metals Cr, Fe and Co too low in energy beside many of their compounds, so one that has been made can seem unstable, most of all where that element is among its competing phases. In our tests, the formation energies of CoSb, Co₂P, Zr₂Co, HfCo₂, FeGe, FeSi and Cr₃Si lay about 0.1 to 0.2 eV per atom above measured ones, but those of Pt's alloys with Cr or Fe (CrPt₃, FePt, FePt₃ and Fe₃Pt) lay about as far below.", "r²SCAN can give a metal moments that are too large, or that the real one lacks, and can choose the wrong order."], "caution": "Some of these results are doubtful; see the notes after them.", "values": {"formation_energy_eV_per_atom": -0.687, "energy_above_hull_meV_per_atom": 0, "cohesive_energy_eV_per_atom": 4.61, "band_gap_eV": 0.0, "states_at_fermi_level_per_eV_per_atom": 0.16, "unenhanced_sommerfeld_coefficient_mJ_per_K2_per_mol_of_atoms": 0.38, "density_g_per_cm3": 4.53, "volume_Å3_per_atom": 17.0, "magnetic_order": "antiferromagnetic", "kind_of_order_is_decided_in_this_method": true, "net_moment_μB_per_formula_unit": 0.0, "dimensions_of_bonding": 3, "is_polar": false, "nearest_neighbours_Å": {"Fe–Al": 2.52, "Al–Ge": 2.62, "Sc–Fe": 2.71}, "neighbours": {"Sc": "1 Fe at 2.71 Å, 4 Ge at 2.84 Å, 6 Al (4 at 3.09 and 2 at 3.12 Å) and 4 Sc at 3.49 Å", "Fe": "6 Al at 2.52 Å and 3 Sc at 2.71 Å", "Al": "2 Fe at 2.52 Å, 2 Ge at 2.62 Å, 2 Al at 2.67 Å and 6 Sc (4 at 3.09 and 2 at 3.12 Å)", "Ge": "3 Al at 2.62 Å and 6 Sc at 2.84 Å"}, "shortest_distances_of_other_pairs_Å": {"Ge–Ge": 3.84, "Fe–Fe": 3.99}, "lowest_mixture_of_other_formulas": [{"formula": "Sc11Al2Ge8", "space_group": "I4/mmm", "share_of_atoms": 0.417, "formation_energy_eV_per_atom": -0.882, "structure_is_from": "the Materials Project"}, {"formula": "ScFe4Al8", "space_group": "I4/mmm", "share_of_atoms": 0.361, "formation_energy_eV_per_atom": -0.369, "structure_is_from": "the Materials Project"}, {"formula": "ScGe", "space_group": "Cmcm", "share_of_atoms": 0.127, "formation_energy_eV_per_atom": -0.895, "structure_is_from": "the Materials Project"}, {"formula": "ScAl3", "space_group": "Pm-3m", "share_of_atoms": 0.095, "formation_energy_eV_per_atom": -0.481, "structure_is_from": "the Materials Project"}], "energy_above_that_mixture_meV_per_atom": -27}, "structure": {"cell": {"a": 6.652, "c": 3.991}, "sites": [["Sc", "3f", 0.408, 0, 0], ["Fe", "1a", 0, 0, 0], ["Al", "3g", 0.7685, 0, 0.5], ["Ge", "2d", "1/3", "2/3", 0.5]], "relaxed_in": "r²SCAN", "before_relaxation": {"source": "a calculated one from the Open Quantum Materials Database", "space_group": "P-62m", "cell": {"a": 6.66, "c": 4.002}, "sites": [["Sc", "3f", 0.4067, 0, 0], ["Fe", "1a", 0, 0, 0], ["Al", "3g", 0.7695, 0, 0.5], ["Ge", "2d", "1/3", "2/3", 0.5]]}}, "notes_on_the_results": {"notes": ["The states at the Fermi level are averaged over about 0.1 eV. Its bands overlap so little that this average may be what gives it most of them, so they and the Sommerfeld coefficient are only rough.", "The formation energy is relative to hcp Sc (ferromagnetic in r²SCAN, unlike the real metal; the moments lower it by about 40 meV per atom), ferromagnetic bcc Fe, fcc Al and diamond Ge.", "The relaxed crystal is itself among the listed phases, one from OQMD.", "It has no gap, as the valence and conduction bands overlap, by at least 0.08 eV."]}, "run_times": {"relaxation_and_ground_state": ["The learned potential PET-OMat, first guess at the structure, which DFT may not use (9 atoms): 10 s on 4 vCPUs (AMD EPYC).", "r²SCAN single point, 10 runs: from 6 s (9 atoms, 360 k-points, light settings) to 2.5 min (18 atoms, 180 k-points, spin-polarised, light settings) on 4 vCPUs, summing to 7.8 min.", "r²SCAN relaxation, 5 runs: from 13 s (9 atoms, 360 k-points, 5 steps) to 2.1 min (18 atoms, 135 k-points, spin-polarised, 7 steps) on 4 vCPUs, summing to 4.7 min.", "r²SCAN single point with band energies, 2 runs (18 atoms, 448 k-points, spin-polarised): 69 s (bands at 35 k-points) and 1.8 min (bands at 88 k-points) on 4 vCPUs.", "r²SCAN single point with band energies (18 atoms, 448 k-points, bands at 231 k-points, spin-polarised): 5 s on one H100 GPU.", "Together these used 62 vCPU-minutes and 5 s of an H100."]}}